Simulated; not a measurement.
{"material": "amorphous SiO₂/largely crystalline HfO₂ with an oxide layer of 75% Li and 25% Ca", "family": "dipole layers between amorphous silica and largely crystalline hafnia", "design": {"dopant": "Li", "codopant": "Ca", "share": 25}, "added_cations_1e14_per_cm2": {"Ca": 1.81, "Li": 5.44}, "method": "Learned potentials made this structure. NEP89 quenched the two films, and PET-MAD relaxed them, and then, with every mass set to 25 u, melted the middle of the stack at 5000 K, held it at 3200 K for 4.5 ps, cooled it to 1400 K in 9 ps and then to 100 K, and relaxed it. r²SCAN at 500 eV (PAW, Γ point, dipole correction) then relaxed it for up to 12 steps, towards 0.12 eV/Å. Atoms tagged 0 stayed where the potentials put them, and those tagged 2 moved as one body. The undoped stacks' and crystalline oxides' values were calculated beforehand in the DFT code, with the same PAW files. A threshold shift is the vacuum step of a blank, which is the same stack with a layer of HfO₂, less this stack's.", "check_against_measurements": "This method missed its check: for six elements, differences between mean shifts were 0.32 V off, where 0.25 was allowed and predicting no change gives 0.44. That supports a large change's direction, and not its size. The other quantities are unchecked. No measured shift was compared for Ca. No measured shift was compared for Li.", "limits": "There is no silicon channel, gate metal or fixed charge, and the layer was put at the interface by hand. The potentials have no explicit long-range electrostatics. PET-MAD's energies favour large dipoles more than r²SCAN's do, so it probably exaggerates differences between layers. The slab's free faces can set its gap. The melt's height is fixed by an assumed volume for each oxide, which the added thickness mostly repeats.", "note": "This is one small glass. Its step scatters from glass to glass by 0.6 to 1.2 V, depending on the layer, so only the mean of many is a prediction. A state's shares are as the DFT code divides it among the atoms, and another division would give other shares.", "zero_of_the_shifts": "The blank only adds HfO₂ to HfO₂, which should shift nothing, yet its vacuum step lies 0.26 ± 0.05 V from that of the stack with no layer, for an unknown cause. So the zero of these shifts is unsure by about that much, and those from the blank were mostly more negative than the measured ones.", "threshold_shift_of_all_cells_V": {"mean": -0.872, "standard_error": 0.086, "cells": 127, "mean_from_the_stack_with_no_layer": -0.613}, "r2SCAN": {"vacuum_step_hafnia_less_silica_eV": -0.781, "slab_gap_eV": 4.449, "highest_filled_state_shares": {"O": 0.94, "Si": 0.02, "Hf": 0.03, "Li": 0.02, "Ca": 0.0}, "lowest_empty_state_shares": {"O": 0.45, "Si": 0.01, "Hf": 0.5, "Li": 0.03, "Ca": 0.01}, "threshold_shift_V": -0.845, "largest_force_left_eV_per_angstrom": 0.327, "dopants": {"Ca": {"effective_coordination_number": 5.36, "oxygen_bond_angstrom": 2.293, "share_of_its_oxygens_on_Si": 0.0, "share_of_its_oxygens_on_Hf": 1.0}, "Li": {"effective_coordination_number": 2.64, "oxygen_bond_angstrom": 1.912, "share_of_its_oxygens_on_Si": 0.5, "share_of_its_oxygens_on_Hf": 0.56}}, "Si_O_Si_bridges": 45, "oxygens_on_one_Si": 7, "O_O_bonds": 0}, "structure_from_the_learned_potentials": {"cell_angstrom": [10.5, 10.5, 28.0], "elements": "O O O Si O Si Si Si O O O O O O Si O Si Si O O O O O O Si O Si O O Si Si Si O Si O O O Si Si O O O O O O O O Si O O O Si O Si O O O O O O Si O Si O Si O Si O Si O Si O O O O O O O Hf O O O O O O Hf Hf Hf O Hf O Hf O O Hf O O O O O O O O O O Hf O O Hf O O O O Hf O Hf Hf O O O O Hf O Hf O O Hf O O O Hf Hf O O Hf Hf Hf Hf O Hf Hf O O Hf Li Li Li Ca Li Li Ca O Li O O O O", "tags": "1010001111111110011110001100010101011111001110111010111000000010011100001121121121221222111112221212112112221122111122222121122111112122222122211111111111111", "positions_angstrom": [[8.962, 8.88, 10.055], [4.009, 0.845, 5.873], [6.606, 1.38, 12.154], [4.506, 9.771, 5.988], [3.148, 3.468, 6.34], [2.521, 4.906, 6.936], [3.077, 4.906, 9.868], [9.145, 2.959, 9.358], [4.004, 1.606, 13.009], [9.912, 5.93, 12.021], [9.917, 2.847, 12.84], [7.61, 9.33, 12.122], [1.657, 5.398, 10.474], [1.512, 2.676, 14.531], [5.462, 0.911, 13.258], [4.399, 2.02, 8.233], [7.486, 9.611, 6.179], [4.136, 2.17, 9.857], [1.534, 1.531, 11.997], [3.682, 0.883, 10.686], [5.185, 9.876, 12.73], [7.993, 0.663, 6.038], [10.472, 0.589, 6.422], [8.596, 8.468, 5.765], [6.08, 9.24, 11.533], [6.991, 5.858, 10.626], [9.773, 7.464, 6.321], [3.448, 8.718, 5.276], [9.188, 4.302, 8.45], [2.842, 0.516, 12.194], [3.411, 1.947, 6.935], [0.397, 3.605, 13.96], [0.634, 7.739, 5.431], [0.02, 1.905, 11.635], [2.069, 1.305, 7.594], [2.389, 9.563, 11.495], [1.698, 7.131, 12.426], [9.063, 9.614, 11.498], [1.014, 5.726, 11.919], [8.011, 3.062, 10.49], [2.666, 6.396, 6.228], [0.243, 10.16, 8.818], [9.474, 0.667, 11.473], [3.021, 3.324, 10.136], [1.382, 4.59, 13.008], [9.349, 5.873, 6.248], [5.963, 9.759, 9.993], [1.271, 8.466, 11.617], [0.908, 7.972, 10.117], [8.902, 1.745, 8.316], [5.474, 2.914, 10.416], [9.834, 4.478, 6.962], [4.314, 5.682, 10.57], [6.714, 2.81, 11.411], [10.498, 2.713, 10.22], [1.863, 9.152, 7.117], [10.144, 7.732, 7.898], [6.03, 9.548, 5.406], [9.42, 3.087, 6.156], [0.948, 4.583, 7.11], [9.185, 1.55, 6.716], [3.348, 5.159, 8.294], [5.612, 6.622, 10.352], [7.209, 9.273, 7.742], [2.166, 7.961, 6.002], [6.142, 1.072, 14.676], [10.3, 8.655, 9.178], [9.892, 4.311, 15.012], [1.078, 0.036, 7.478], [4.611, 9.432, 7.585], [5.838, 8.989, 8.54], [5.655, 7.423, 8.928], [0.762, 2.466, 17.143], [7.349, 6.705, 13.587], [1.755, 4.339, 22.671], [6.045, 2.407, 17.088], [0.736, 7.998, 14.984], [4.194, 0.83, 22.721], [9.877, 0.834, 17.51], [8.445, 0.824, 18.949], [1.79, 2.592, 20.714], [0.491, 5.919, 17.071], [1.754, 0.839, 22.668], [7.006, 7.833, 22.672], [0.668, 0.734, 19.097], [5.631, 4.333, 21.198], [0.383, 4.336, 21.196], [8.3, 6.082, 22.296], [3.015, 4.524, 18.432], [7.32, 2.635, 18.546], [8.279, 7.706, 18.37], [1.726, 6.082, 18.609], [5.805, 6.262, 16.981], [4.196, 4.332, 22.722], [5.631, 0.831, 21.199], [9.444, 0.835, 22.724], [3.218, 0.826, 18.942], [1.792, 9.584, 20.714], [8.638, 9.887, 16.837], [9.447, 4.334, 22.721], [0.711, 7.952, 19.044], [3.446, 9.798, 16.906], [9.763, 2.587, 20.906], [2.49, 10.333, 13.778], [0.55, 4.234, 19.055], [8.298, 9.582, 22.297], [9.768, 9.587, 20.908], [4.514, 2.582, 20.908], [7.372, 9.537, 18.57], [5.806, 7.923, 19.053], [7.041, 6.084, 20.712], [9.766, 6.084, 20.902], [6.897, 3.81, 12.696], [7.947, 5.515, 12.313], [8.336, 4.636, 18.092], [10.024, 4.136, 17.08], [8.296, 2.584, 22.298], [4.516, 9.581, 20.906], [7.042, 9.578, 20.715], [7.006, 4.336, 22.668], [1.756, 7.833, 22.665], [4.697, 0.886, 17.492], [1.792, 6.081, 20.709], [2.317, 9.043, 15.202], [4.007, 7.849, 15.204], [4.516, 6.082, 20.905], [0.38, 0.837, 21.198], [5.995, 9.645, 17.027], [3.421, 2.353, 16.954], [5.979, 4.303, 19.076], [2.037, 9.618, 18.577], [2.15, 2.662, 18.605], [9.448, 7.832, 22.718], [5.933, 0.815, 19.091], [0.383, 7.833, 21.193], [5.634, 7.831, 21.198], [3.047, 6.081, 22.294], [3.046, 2.583, 22.297], [4.196, 7.831, 22.722], [7.028, 6.14, 18.602], [3.048, 9.58, 22.296], [7.04, 2.582, 20.715], [7.003, 0.832, 22.668], [4.742, 7.987, 17.078], [10.141, 7.462, 13.641], [7.367, 2.562, 14.266], [2.075, 1.748, 15.83], [10.013, 7.995, 16.875], [5.524, 7.383, 13.772], [7.154, 10.381, 15.695], [4.731, 4.225, 17.07], [10.309, 8.905, 12.306], [2.711, 3.003, 13.166], [0.943, 9.945, 16.868], [3.062, 7.601, 18.119], [8.744, 2.427, 16.976], [5.494, 7.726, 11.565]]}, "structure_after_r2SCAN": {"cell_angstrom": [10.5, 10.5, 28.0], "elements": "O O O Si O Si Si Si O O O O O O Si O Si Si O O O O O O Si O Si O O Si Si Si O Si O O O Si Si O O O O O O O O Si O O O Si O Si O O O O O O Si O Si O Si O Si O Si O Si O O O O O O O Hf O O O O O O Hf Hf Hf O Hf O Hf O O Hf O O O O O O O O O O Hf O O Hf O O O O Hf O Hf Hf O O O O Hf O Hf O O Hf O O O Hf Hf O O Hf Hf Hf Hf O Hf Hf O O Hf Li Li Li Ca Li Li Ca O Li O O O O", "tags": "1010001111111110011110001100010101011111001110111010111000000010011100001121121121221222111112221212112112221122111122222121122111112122222122211111111111111", "positions_angstrom": [[8.988, 8.852, 10.072], [4.009, 0.845, 5.873], [6.767, 1.452, 12.406], [4.506, 9.771, 5.988], [3.148, 3.468, 6.34], [2.521, 4.906, 6.936], [3.158, 4.897, 9.865], [9.166, 2.955, 9.364], [4.108, 1.703, 12.918], [9.985, 5.862, 11.942], [10.0, 2.868, 12.77], [7.646, 9.363, 12.131], [1.708, 5.394, 10.371], [1.586, 2.645, 14.42], [5.49, 0.942, 13.312], [4.399, 2.02, 8.233], [7.486, 9.611, 6.179], [4.218, 2.135, 9.864], [1.596, 1.501, 11.942], [3.712, 0.832, 10.638], [5.225, 9.943, 12.677], [7.993, 0.663, 6.038], [10.472, 0.589, 6.422], [8.596, 8.468, 5.765], [6.125, 9.257, 11.524], [7.074, 5.925, 10.604], [9.773, 7.464, 6.321], [3.448, 8.718, 5.276], [9.188, 4.302, 8.45], [2.93, 0.524, 12.153], [3.411, 1.947, 6.935], [0.509, 3.618, 13.852], [0.634, 7.739, 5.431], [0.083, 1.888, 11.59], [2.069, 1.305, 7.594], [2.449, 9.531, 11.551], [1.732, 7.087, 12.363], [9.111, 9.596, 11.51], [1.074, 5.686, 11.819], [8.094, 3.063, 10.558], [2.666, 6.396, 6.228], [0.243, 10.16, 8.818], [9.539, 0.643, 11.466], [3.162, 3.33, 10.2], [1.52, 4.555, 12.88], [9.349, 5.873, 6.248], [5.997, 9.769, 9.985], [1.315, 8.453, 11.595], [0.961, 7.994, 10.083], [8.902, 1.745, 8.316], [5.615, 2.73, 10.422], [9.834, 4.478, 6.962], [4.387, 5.678, 10.57], [6.795, 2.805, 11.502], [10.554, 2.678, 10.161], [1.863, 9.152, 7.117], [10.144, 7.732, 7.898], [6.03, 9.548, 5.406], [9.42, 3.087, 6.156], [0.948, 4.583, 7.11], [9.185, 1.55, 6.716], [3.348, 5.159, 8.294], [5.67, 6.64, 10.356], [7.209, 9.273, 7.742], [2.166, 7.961, 6.002], [5.966, 0.898, 14.853], [10.313, 8.652, 9.177], [10.114, 4.457, 14.899], [1.078, 0.036, 7.478], [4.611, 9.432, 7.585], [5.838, 8.989, 8.54], [5.655, 7.423, 8.928], [1.133, 2.554, 17.016], [7.438, 6.75, 13.545], [2.159, 4.427, 22.504], [6.471, 2.579, 16.836], [1.074, 8.041, 14.901], [4.598, 0.918, 22.554], [10.261, 0.908, 17.343], [8.852, 0.909, 18.789], [2.194, 2.68, 20.547], [0.874, 5.986, 16.918], [2.158, 0.927, 22.5], [7.41, 7.922, 22.505], [1.066, 0.812, 18.932], [6.035, 4.421, 21.031], [0.787, 4.424, 21.028], [8.704, 6.17, 22.128], [3.401, 4.601, 18.278], [7.704, 2.719, 18.39], [8.655, 7.793, 18.237], [2.104, 6.16, 18.46], [6.211, 6.334, 16.827], [4.6, 4.42, 22.555], [6.035, 0.919, 21.032], [9.848, 0.923, 22.556], [3.633, 0.927, 18.711], [2.196, 9.672, 20.546], [9.006, 9.965, 16.663], [9.851, 4.422, 22.554], [1.096, 8.029, 18.888], [3.848, 9.85, 16.76], [10.167, 2.675, 20.738], [2.708, 10.438, 13.768], [0.941, 4.326, 18.902], [8.702, 9.67, 22.13], [10.172, 9.675, 20.741], [4.919, 2.67, 20.741], [7.754, 9.625, 18.409], [6.187, 7.989, 18.902], [7.445, 6.173, 20.545], [10.17, 6.172, 20.735], [6.816, 3.95, 12.646], [8.007, 5.523, 12.296], [8.73, 4.698, 17.979], [10.401, 4.221, 16.948], [8.701, 2.672, 22.131], [4.92, 9.669, 20.738], [7.446, 9.666, 20.547], [7.41, 4.424, 22.501], [2.16, 7.921, 22.498], [5.112, 0.978, 17.175], [2.196, 6.169, 20.542], [2.64, 9.087, 15.132], [4.312, 7.857, 15.098], [4.92, 6.17, 20.738], [0.784, 0.926, 21.031], [6.391, 9.649, 16.878], [3.81, 2.458, 16.731], [6.362, 4.374, 18.904], [2.45, 9.72, 18.433], [2.554, 2.734, 18.435], [9.852, 7.92, 22.551], [6.323, 0.949, 18.837], [0.787, 7.921, 21.026], [6.038, 7.919, 21.031], [3.451, 6.169, 22.127], [3.45, 2.672, 22.13], [4.6, 7.919, 22.555], [7.422, 6.219, 18.451], [3.452, 9.668, 22.129], [7.444, 2.67, 20.548], [7.407, 0.921, 22.501], [5.114, 8.036, 16.949], [10.513, 7.344, 13.65], [7.32, 2.356, 15.252], [2.436, 1.827, 15.633], [10.395, 8.064, 16.798], [5.63, 7.335, 13.716], [7.477, 10.059, 15.439], [5.089, 4.355, 16.91], [10.359, 8.871, 12.303], [2.787, 3.03, 13.012], [1.333, 10.008, 16.73], [3.436, 7.679, 17.992], [9.102, 2.496, 16.786], [5.525, 7.748, 11.566]]}, "run_times": ["melt and quench of 2 cells with the learned potential PET-MAD, 64 runs (157 atoms): 1,968 to 5,883 s each on 4 vCPUs (AMD EPYC, Intel Xeon).", "r²SCAN relaxation, 127 runs (157 atoms): 94 to 970 s each on 16 vCPUs (AMD EPYC, Intel Xeon).", "HSE06 single point, 4 runs (157 atoms): 369 to 795 s each on 16 vCPUs (AMD EPYC, Intel Xeon)."]}